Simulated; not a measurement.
{"formula": "LaAg2As2", "space_group": "I4/mmm", "property": "optical response and colour of a metal", "method": {"name": "r²SCAN", "program": "dft", "known_error": "In our tests on 21 metals, its reflectance near 633 nm missed the measured one by 4 percentage points in the median, but by 19 to 28 in copper, TiN and AuAl₂, and in an earlier test by 38 in VN."}, "notes": ["The spectrum is that of independent particles, without local fields or spin–orbit coupling. The free electrons' damping isn't calculated, but taken as 0.1 eV. The transitions between bands are smeared by 0.1 eV, and their lifetimes, which would smooth peaks and dips, are left out.", "r²SCAN puts the filled d bands of Ag too high, so any transitions from them begin too low, in a true metal by some tenths of an eV. r²SCAN misplaces the f levels of La, so the transitions from or to them are unreliable.", "The lowest plasmon is taken as the first energy at which ε₁ rises through zero with an ε₂ under 2, or under 5 if that zero is sharp. The strongest peak of energy loss can lie far higher. Over 8 eV ε₁ often grazes zero, so the plasmon can be many eV wide, and another zero could have counted. Its energy hasn't been tested against measurement."], "values": {"unscreened_plasma_energy_of_free_electrons_eV": 4.38, "least_unscreened_plasma_energy_over_polarisations_eV": 3.12, "polarisation_of_plasmon_and_onset": "along c", "lowest_plasmon_eV": 11.96, "interband_onset_eV": null, "reflectance_percent": {"450 nm": 51, "550 nm": 51, "633 nm": 48, "650 nm": 48}, "permittivity_at_633_nm": {"ε1": 6.7, "ε2": 13}, "interband_ε2": {"0.5 eV": 32, "0.75 eV": 18, "1 eV": 16, "1.25 eV": 11, "1.5 eV": 10, "2 eV": 13, "3 eV": 11, "5 eV": 7.2}, "colour_CIELAB": {"L*": 76, "a*": -2, "b*": 0, "C*": 2}, "sunlight_absorbed_by_an_opaque_piece_percent": 50, "daylight_through_a_10_nm_film_percent": 25, "width_of_hyperbolic_range_eV": 0.0, "absorption_of_a_small_sphere_in_water_um2_per_um3": {"400 to 700 nm": 13, "700 to 1350 nm": 6.4}, "mean_interband_ε2_from_800_to_2500_nm": 16}, "structure": {"cell": {"a": 4.154, "c": 12.541}, "sites": [["La", "2a", 0, 0, 0], ["Ag", "4d", 0, 0.5, 0.25], ["As", "4e", 0, 0, 0.3908]], "relaxed_in": "r²SCAN", "starting_structure": "a calculated one from the Alexandria database"}, "ground_state": {"method": "r²SCAN", "program": "dft", "energy_above_hull_meV_per_atom": 122, "magnetic_order": "none"}, "notes_on_the_results": {"notes": ["A reflectance is a flat surface's at normal incidence, and the colour is that of its mirror reflection in daylight. They and ε are means over polarisations. The film is free-standing, and the sunlight is AM1.5G. The sphere is far smaller than the wavelength, and a value for a range is a mean over photon energy.", "The crystal is so anisotropic that the film is calculated from the whole tensor of ε, and not from its mean. The film's value is the daylight that passes through flat grains which are much wider than the wavelength, averaged over all their orientations, for unpolarised light that falls face on. A single crystal 10 nm thick would pass 23 to 28%, depending on its orientation. A film whose grains are far smaller than its thickness would pass 26%, by Bruggeman's effective medium. We haven't tested either model of the grains against a measured film, and grains of a size between them can give a value outside both.", "The free electrons' plasma energy is 4.38 eV (3.1 across c and 6.2 along c). The plasmon is given for light polarised along c, where the crystal conducts best. That polarisation's ε₁ first rises through zero at 6.09 eV, but with an ε₂ of 5.4 that is too damped to count as a plasmon. The lowest zero that is sharp, or has little loss, is the plasmon at 11.96 eV.", "Up to 8 eV, the mean ε₂ of the transitions between bands has local peaks of 16 at 2.4 eV and 8.4 at 5.3 eV. For light polarised along c, the ε₂ of the transitions between bands is already over 1 at 0.3 eV, the lowest energy that is looked at, so no onset is given. A clear window, in which it stays under 1 just above the plasmon, is looked for only where the plasmon lies under 5 eV.", "At 633 nm, by axis, ε is 15 + 10i across c and −9.9 + 19i along c. Depending on the polarisation, it reflects 40% across c and 65% along c, a contrast of 25 points.", "Between 0.5 and 5 eV, a small sphere of it in water absorbs with its most prominent peak at 4.56 eV, where its cross-section for each volume is 68 μm² per μm³ and ε is −1.0 + 5.4i. The sphere's plasmon needs ε₁ near −3.5 and a small ε₂.", "From 1.04 eV to 4.00 eV, ε₁ is negative for one polarisation and positive for another, and that is the widest of several such stretches. But to count as hyperbolic it has to be larger in size than ε₂ in both, and no such range is 0.05 eV wide. Within that stretch it comes nearest at 1.22 eV, where ε is 4.2 + 5.2i across c and −20 + 27i along c."]}, "run_times": {"this_property": ["r²SCAN single point with independent-particle optics (5 atoms, 576 k-points, 85 bands, k·p interpolation between the k-points): 45 s on 4 vCPUs (Intel Xeon)."]}}